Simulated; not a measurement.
{"formula": "GdSBr", "space_group": "P2_1/c", "property": "refractive index and optical absorption", "method": {"name": "r²SCAN+rVV10 by independent particles, moved to HSE06's gap, without excitons, local fields, phonons or spin–orbit coupling", "program": "dft", "known_error": "We have no test on magnets, and in our tests on 54 other crystals with direct gaps over 1.2 eV, it missed the refractive index measured below the gap by 3% on average."}, "notes": ["In a magnet one shift for all transitions is crude, and those within an ion's own shell, which colour many such crystals, are missing. r²SCAN+rVV10 misplaces the f levels of Gd, so the transitions from or to them are unreliable.", "The onsets share the error of HSE06's gap. In our tests on 150 semiconductors to which it gave 1 to 4 eV, HSE06 missed the measured gap by 0.3 eV on average, and was up to about 1 eV too narrow in ionic ones.", "The remaining notes are on the crystal's structure and ground state.", "The gap in r²SCAN+rVV10 is typically 20 to 30% too narrow, by our tests.", "r²SCAN+rVV10 can choose the wrong magnetic order, or give one to a crystal that really has none."], "caution": "The crystal's structure or ground state is in some doubt; see the notes after the results.", "values": {"refractive_index_at_long_wavelengths": 2.25, "electronic_permittivity": 5.04, "refractive_index_at_589_nm": 2.34, "refractive_index_at_589_nm_by_polarisation": {"at 5° from a": 2.25, "nearly perpendicular to the ab plane": 2.37, "along b": 2.39}, "birefringence_at_long_wavelengths": 0.115, "birefringence_at_589_nm": 0.141, "abbe_number": 18, "onset_of_direct_absorption_at_1_per_μm_eV": 3.59, "onset_above_band_gap_eV": 0.03, "onset_of_direct_absorption_at_10_per_μm_eV": 3.98, "direct_absorption_at_589_nm_per_μm": 0, "efficiency_of_an_ideal_solar_cell_0.5_μm_thick_by_direct_absorption_percent": 0.9}, "structure": {"cell": {"a": 6.783, "b": 6.93, "c": 6.786, "beta": 99.21}, "sites": [["Gd", "4e", 0.1803, 0.0372, 0.2903], ["S", "4e", 0.0577, 0.7393, 0.5077], ["Br", "4e", 0.4161, 0.117, 0.7126]], "relaxed_in": "r²SCAN+rVV10", "starting_structure": "a calculated one from the Materials Project"}, "ground_state": {"method": "r²SCAN+rVV10", "program": "dft", "energy_above_hull_meV_per_atom": 0, "magnetic_order": "antiferromagnetic", "kind_of_order_is_decided_in_this_method": false}, "notes_on_the_results": {"notes": ["Every transition is moved up by 0.87 eV, which makes the least direct gap 3.59 eV, as in HSE06. The band gap in HSE06 is 3.56 eV, and without phonons nothing is absorbed between the two.", "The transition across r²SCAN+rVV10's least direct gap, at Γ, is weak: its Kane energy 2|p|²/m is 0.69 eV, as a mean over polarisations. The first transition at that point whose mean Kane energy is 1 eV or more lies 1.30 eV higher.", "Some polarisation reaches 1 per μm at 3.59 eV, and at 3.75 eV all of them do, a spread of 0.16 eV. The first polarisation lies at 4° from c and the last nearly perpendicular to the bc plane, 90° apart.", "Up to 11 eV, the mean ε₂, smoothed by 0.1 eV, has a peak of 7.6 at 7.0 eV.", "The remaining notes are on the crystal's structure and ground state.", "The magnetic order is undecided, since the lowest states are too close to rank with confidence."]}, "run_times": {"this_property": ["HSE06 single point with band energies (12 atoms, 3×3×3 k-mesh, bands at 10 k-points, spin-polarised): 64 s on 16 vCPUs (Intel Xeon).", "r²SCAN+rVV10 single point with independent-particle optics (12 atoms, 126 k-points, 167 bands, k·p interpolation between the k-points, spin-polarised): 64 s on 16 vCPUs (AMD EPYC).", "r²SCAN+rVV10 single point with independent-particle optics (12 atoms, 126 k-points, 1 k-point for the optics, 73 empty bands, spin-polarised): 1.8 min on 16 vCPUs (Intel Xeon).", "Together these used 63 vCPU-minutes."]}}